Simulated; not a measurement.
{"formula": "CaNiGe2", "space_group": "Cmcm", "property": "electric field gradients and quadrupole couplings", "method": {"name": "r²SCAN", "program": "our DFT code", "known_error": "In our tests on 74 crystals, 83 quadrupole couplings of various elements lay typically 10% from the measured ones, and within 25% four times in five, though small ones can be far off."}, "notes": ["The gradients are for atoms at rest. Vzz is the tensor's principal value of largest size. A coupling is the size of eQVzz/h, for the isotope's tabulated quadrupole moment Q (Stone, IAEA, INDC(NDS)-0833, 2021). A site's number counts its element's sites in the structure's order.", "The gradient at Ni is less sure than the known error says. In our repeats of gradients over 0.3 × 10²¹ V/m² that passed our other checks, our DFT code's and VASP's sizes differed by over a quarter at 17 of 48 sites of Ni and 12 of 44 of Ir, against 4% of all others."], "caution": "Some of these results are doubtful; see the notes after them.", "values": {"sites": {"Ca": {"Vzz_1e21_V_per_m2": 1.26, "asymmetry": 0.49, "Vzz_axis": "along b", "isotope": "43Ca", "quadrupole_coupling_size_MHz": 1.24, "highest_NQR_line_MHz": 0.259}, "Ni": {"Vzz_1e21_V_per_m2": 2.58, "asymmetry": 0.93, "isotope": "61Ni", "quadrupole_coupling_size_MHz": 10.1, "highest_NQR_line_MHz": 5.73}, "Ge1": {"Vzz_1e21_V_per_m2": 5.45, "asymmetry": 0.61, "isotope": "73Ge", "quadrupole_coupling_size_MHz": 25.8, "highest_NQR_line_MHz": 4.17}, "Ge2": {"Vzz_1e21_V_per_m2": -9.04, "asymmetry": 0.44, "isotope": "73Ge", "quadrupole_coupling_size_MHz": 42.8, "highest_NQR_line_MHz": 7.03}}}, "structure": {"cell": {"a": 4.217, "b": 17.068, "c": 4.049}, "sites": [["Ca", "4c", 0, 0.1085, 0.25], ["Ni", "4c", 0, 0.3211, 0.25], ["Ge", "4c", 0, 0.457, 0.25], ["Ge", "4c", 0, 0.7505, 0.25]], "relaxed_in": "r²SCAN", "starting_structure": "a calculated one from the Materials Project"}, "ground_state": {"method": "r²SCAN", "program": "our DFT code", "energy_above_hull_meV_per_atom": 0, "magnetic_order": "none"}, "notes_on_the_results": {"notes": ["At Ni, Ge1 and Ge2, a coarser mesh of k-points may change the gradient by up to a quarter, or by 0.04 × 10²¹ V/m² where it is small.", "Where the asymmetry is near 1, Vzz's sign and axis say little.", "The remaining notes are on the crystal's structure and ground state.", "Learned potentials relaxed some other structures of this formula and put them higher, and DFT didn't calculate them, so one may still be lower."]}, "run_times": {"this_property": ["Our DFT code, r²SCAN single point with electric field gradients, 2 runs (8 atoms): 6 s (1,200 k-points) and 17 s (2,720 k-points) on 16 vCPUs (AMD EPYC)."]}}